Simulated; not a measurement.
{"material": "amorphous ScYO₃ on monolayer WSe₂", "family": "amorphous insulators on monolayer channels", "design": {"channel": "WSe2", "host": "Sc", "guest": "Y", "share": 0.5, "nitrogen": 0}, "what": "one cell of amorphous ScYO₃", "formula": "Sc20Y20O60", "method": "Quenched from the melt with the learned potential PET-MAD, which also gave the vibrations, and relaxed with its cell in r²SCAN (our DFT code). The gap with vibrations is from one snapshot, so its difference from the gap at rest is noisy. A gap is at Γ. It passes over one filled level for every 20 anions, and up to as many empty ones that are spread over fewer than ten atoms. The optical permittivity is from r²SCAN in VASP.", "check_against_measurements": {"summary": "This method failed its check, against 20 barriers for holes by photoemission on MoS₂ and WS₂ of one or more layers. A change of insulator was 1.31 eV off (root mean square), where 0.5 was allowed and predicting no change gives 1.28. The values were 1.0 eV off, and the worst, one each of TiO₂ and ZnO, 2.5 eV. Three changes of channel on silica were 0.95 eV off, against 0.57. Six conduction edges by internal photoemission were from 0.4 eV too low to 1.4 eV too high. These figures are from before hydrogen was tethered to the anions in the melt. The channel's gap, which the barrier for electrons subtracts, is unchecked, as are the density, the permittivity and the bonds.", "properties": {}}, "caveats": ["By our own rule, a cell is partly crystallised if its cations' strongest Bragg peak is over half a perfect crystal's. Glassy ones have 0.15 to 0.4 of it, and some lie between.", "The hybrid's gaps of these glasses can miss those of real films by about 2 eV either way. Silica's is 9.9 eV against a measured 8.9 (Afanas'ev and Stesmans, 2000)."], "quench_ps": 13.8, "partly_crystallised": false, "density_g_cm3": 4.384, "optical_permittivity_zz": 3.936, "gap_ev": {"r2scan": 4.188, "hse06": 5.258, "dielectric_dependent_pbe0": 6.04, "dielectric_dependent_pbe0_with_vibrations": 5.972}, "cations": {"Sc": {"anions_around": 5.7, "median_bond_angstrom": 2.102}, "Y": {"anions_around": 6.5, "median_bond_angstrom": 2.305}}, "largest_force_left_ev_angstrom": 0.032, "structure_from_learned_potential": {"lattice_angstrom": [[11.143, 0.0, 0.0], [0.0, 11.143, 0.0], [0.0, 0.0, 11.143]], "sites_fractional": [["O", 0.2034, 0.6761, 0.2358], ["Sc", 0.9884, 0.1784, 0.4431], ["Sc", 0.9565, 0.841, 0.7661], ["O", 0.9489, 0.1785, 0.2548], ["Sc", 0.2971, 0.8145, 0.3318], ["O", 0.8222, 0.7006, 0.6706], ["Y", 0.6553, 0.5548, 0.989], ["Sc", 0.4474, 0.0618, 0.8083], ["O", 0.1023, 0.0603, 0.5589], ["Y", 0.6617, 0.8036, 0.7395], ["Y", 0.7373, 0.0471, 0.8695], ["O", 0.2599, 0.4993, 0.6789], ["O", 0.1461, 0.9171, 0.3269], ["O", 0.888, 0.0206, 0.4416], ["O", 0.029, 0.8004, 0.6025], ["Sc", 0.054, 0.7958, 0.2101], ["O", 0.8906, 0.9139, 0.9206], ["O", 0.5694, 0.1756, 0.8926], ["Sc", 0.8006, 0.5832, 0.2405], ["O", 0.6527, 0.8603, 0.9331], ["O", 0.5332, 0.4471, 0.4377], ["Sc", 0.3117, 0.0491, 0.0504], ["O", 0.229, 0.5039, 0.9491], ["O", 0.1655, 0.1668, 0.3581], ["O", 0.9436, 0.9443, 0.1641], ["O", 0.3311, 0.0122, 0.6687], ["O", 0.6173, 0.6169, 0.7984], ["O", 0.2484, 0.4205, 0.4087], ["O", 0.4096, 0.6901, 0.9957], ["Y", 0.1087, 0.5183, 0.3279], ["Y", 0.0147, 0.5724, 0.9623], ["Y", 0.0227, 0.0367, 0.977], ["O", 0.0352, 0.5579, 0.5262], ["O", 0.1077, 0.957, 0.8181], ["O", 0.9813, 0.376, 0.0234], ["O", 0.07, 0.2314, 0.8242], ["Y", 0.1696, 0.3169, 0.9876], ["O", 0.9224, 0.4433, 0.2953], ["Sc", 0.5235, 0.8261, 0.0581], ["Y", 0.6275, 0.318, 0.7454], ["O", 0.7473, 0.407, 0.8821], ["O", 0.1626, 0.1537, 0.0971], ["O", 0.9721, 0.4655, 0.7941], ["Y", 0.2499, 0.8112, 0.9067], ["Sc", 0.8522, 0.4106, 0.4768], ["O", 0.696, 0.2246, 0.1975], ["Y", 0.5932, 0.2695, 0.3848], ["Y", 0.611, 0.5715, 0.5556], ["Sc", 0.1805, 0.1029, 0.7351], ["O", 0.5544, 0.7616, 0.5775], ["Y", 0.1065, 0.3811, 0.6723], ["Y", 0.7849, 0.0558, 0.2633], ["O", 0.0891, 0.7112, 0.8366], ["Sc", 0.8089, 0.549, 0.7697], ["O", 0.3846, 0.9548, 0.4266], ["O", 0.789, 0.1938, 0.7435], ["Y", 0.3448, 0.5315, 0.1115], ["Y", 0.3799, 0.3742, 0.55], ["O", 0.753, 0.4482, 0.6269], ["O", 0.7733, 0.5861, 0.4233], ["O", 0.3367, 0.7459, 0.7409], ["O", 0.4874, 0.4459, 0.9733], ["Y", 0.1777, 0.6712, 0.6393], ["Sc", 0.4041, 0.8528, 0.5905], ["O", 0.5821, 0.9889, 0.7154], ["O", 0.1712, 0.9155, 0.0695], ["Sc", 0.5042, 0.9987, 0.2804], ["O", 0.2884, 0.745, 0.4959], ["Sc", 0.0898, 0.0668, 0.231], ["Sc", 0.2923, 0.296, 0.2832], ["Y", 0.7203, 0.0814, 0.576], ["Sc", 0.0299, 0.9163, 0.4722], ["Sc", 0.8648, 0.3195, 0.16], ["Sc", 0.2832, 0.1018, 0.4939], ["O", 0.3978, 0.2172, 0.4129], ["O", 0.7397, 0.4523, 0.1383], ["O", 0.8616, 0.1607, 0.9867], ["O", 0.9958, 0.3229, 0.5335], ["Sc", 0.908, 0.6804, 0.5122], ["O", 0.4085, 0.9391, 0.943], ["O", 0.835, 0.6503, 0.9243], ["Y", 0.8032, 0.813, 0.0611], ["O", 0.7915, 0.2484, 0.4416], ["O", 0.9642, 0.7657, 0.366], ["O", 0.6511, 0.9419, 0.1661], ["O", 0.9449, 0.6688, 0.1382], ["Sc", 0.8937, 0.2963, 0.8677], ["O", 0.4307, 0.123, 0.1619], ["O", 0.193, 0.4104, 0.1731], ["O", 0.297, 0.1504, 0.895], ["O", 0.4355, 0.3722, 0.2001], ["Y", 0.405, 0.5595, 0.8183], ["O", 0.6318, 0.0589, 0.3916], ["O", 0.417, 0.8579, 0.204], ["Y", 0.548, 0.273, 0.0738], ["O", 0.6698, 0.6873, 0.137], ["O", 0.2494, 0.2404, 0.6272], ["O", 0.8132, 0.9421, 0.703], ["O", 0.5766, 0.224, 0.5849], ["O", 0.4963, 0.453, 0.6843]]}, "structure_after_r2scan": {"lattice_angstrom": [[10.993, 0.218, 0.151], [0.218, 11.27, 0.089], [0.151, 0.089, 11.126]], "sites_fractional": [["O", 0.2081, 0.6717, 0.2392], ["Sc", 0.9883, 0.1801, 0.4427], ["Sc", 0.9586, 0.8391, 0.7684], ["O", 0.9496, 0.1798, 0.2561], ["Sc", 0.3, 0.8147, 0.3263], ["O", 0.8278, 0.7012, 0.6786], ["Y", 0.6476, 0.559, 0.9943], ["Sc", 0.4454, 0.0648, 0.8047], ["O", 0.1016, 0.0612, 0.5583], ["Y", 0.6616, 0.8062, 0.7405], ["Y", 0.7378, 0.0464, 0.8653], ["O", 0.2581, 0.4924, 0.6804], ["O", 0.1455, 0.9131, 0.326], ["O", 0.8875, 0.0271, 0.4424], ["O", 0.0315, 0.7984, 0.6024], ["Sc", 0.0532, 0.7948, 0.2129], ["O", 0.8912, 0.9111, 0.9236], ["O", 0.5663, 0.1747, 0.8903], ["Sc", 0.7976, 0.5865, 0.2426], ["O", 0.6524, 0.8618, 0.9339], ["O", 0.5372, 0.4507, 0.4401], ["Sc", 0.3156, 0.0381, 0.055], ["O", 0.2285, 0.4999, 0.9517], ["O", 0.1714, 0.1617, 0.3539], ["O", 0.9441, 0.9457, 0.1645], ["O", 0.333, 0.0082, 0.6662], ["O", 0.6156, 0.6189, 0.7988], ["O", 0.253, 0.4112, 0.4106], ["O", 0.4152, 0.6854, 0.0009], ["Y", 0.112, 0.5111, 0.3305], ["Y", 0.0143, 0.5686, 0.9626], ["Y", 0.021, 0.0316, 0.9795], ["O", 0.0393, 0.5602, 0.5241], ["O", 0.1087, 0.9528, 0.8163], ["O", 0.9807, 0.3712, 0.0238], ["O", 0.0693, 0.2319, 0.8207], ["Y", 0.1725, 0.3091, 0.9841], ["O", 0.9224, 0.4461, 0.2942], ["Sc", 0.5198, 0.8244, 0.0574], ["Y", 0.6277, 0.321, 0.7489], ["O", 0.7423, 0.4058, 0.8882], ["O", 0.1586, 0.145, 0.0915], ["O", 0.9724, 0.4653, 0.7959], ["Y", 0.2476, 0.8135, 0.9016], ["Sc", 0.849, 0.4144, 0.4767], ["O", 0.6994, 0.2277, 0.1957], ["Y", 0.5957, 0.2776, 0.3752], ["Y", 0.606, 0.574, 0.5597], ["Sc", 0.1761, 0.1009, 0.7325], ["O", 0.5601, 0.7667, 0.5775], ["Y", 0.1047, 0.3809, 0.6658], ["Y", 0.7876, 0.0565, 0.2618], ["O", 0.0901, 0.7083, 0.8381], ["Sc", 0.8055, 0.5488, 0.7742], ["O", 0.3854, 0.9503, 0.4223], ["O", 0.7909, 0.1955, 0.741], ["Y", 0.3432, 0.5246, 0.1127], ["Y", 0.3877, 0.3662, 0.5543], ["O", 0.7532, 0.4518, 0.6316], ["O", 0.774, 0.5921, 0.4273], ["O", 0.3366, 0.7394, 0.7367], ["O", 0.4862, 0.4412, 0.9721], ["Y", 0.1802, 0.6663, 0.6366], ["Sc", 0.4008, 0.849, 0.5867], ["O", 0.5883, 0.9941, 0.7151], ["O", 0.1714, 0.9093, 0.0675], ["Sc", 0.5025, 0.0111, 0.28], ["O", 0.2923, 0.7434, 0.492], ["Sc", 0.0914, 0.0656, 0.232], ["Sc", 0.3007, 0.2889, 0.2818], ["Y", 0.7166, 0.0868, 0.5751], ["Sc", 0.0292, 0.9178, 0.4754], ["Sc", 0.8659, 0.3247, 0.1654], ["Sc", 0.2864, 0.1011, 0.4937], ["O", 0.4065, 0.2089, 0.4102], ["O", 0.737, 0.4589, 0.1454], ["O", 0.8581, 0.1568, 0.9837], ["O", 0.0002, 0.328, 0.5224], ["Sc", 0.9076, 0.6841, 0.5144], ["O", 0.4083, 0.9348, 0.9344], ["O", 0.8288, 0.6448, 0.9316], ["Y", 0.7994, 0.8142, 0.0647], ["O", 0.7898, 0.2565, 0.4427], ["O", 0.9589, 0.7764, 0.37], ["O", 0.6514, 0.9454, 0.1695], ["O", 0.9438, 0.6713, 0.1427], ["Sc", 0.8923, 0.2937, 0.8697], ["O", 0.4244, 0.1347, 0.1579], ["O", 0.196, 0.4009, 0.1733], ["O", 0.2924, 0.145, 0.8924], ["O", 0.4463, 0.3723, 0.2062], ["Y", 0.3994, 0.5564, 0.8216], ["O", 0.6316, 0.0675, 0.3904], ["O", 0.4023, 0.8894, 0.1879], ["Y", 0.5522, 0.2715, 0.0688], ["O", 0.6596, 0.6932, 0.1393], ["O", 0.2508, 0.2353, 0.6253], ["O", 0.8174, 0.942, 0.7018], ["O", 0.5676, 0.2313, 0.5906], ["O", 0.4953, 0.4567, 0.6854]]}, "run_times": ["r²SCAN and HSE06 on the channel in our DFT code, 2 runs (3 to 12 atoms): 24 to 45 s each on 16 vCPUs (AMD EPYC, Intel Xeon).", "melt, quench and vibrations of the glass with PET-MAD, 6 runs (100 atoms): 1,968 to 2,043 s each on 4 vCPUs (AMD EPYC).", "r²SCAN relaxation of the glass in our DFT code, 6 runs (100 atoms): 74 to 296 s each on 16 vCPUs (AMD EPYC).", "levels of the glass in our DFT code, once with HSE06 and twice with dielectric-dependent PBE0, 6 runs (100 atoms): 212 to 437 s each on 16 vCPUs (AMD EPYC, Intel Xeon).", "melt and quench of the film with PET-MAD, 16 runs (132 atoms): 1,889 to 3,688 s each on 4 vCPUs (AMD EPYC).", "relaxation of the sheet on the film with PET-MAD and D3, 16 runs (168 atoms): 453 to 972 s each on 4 vCPUs (AMD EPYC).", "r²SCAN+rVV10 relaxation of the stack in our DFT code, 16 runs (168 atoms): 81 to 257 s each on 16 vCPUs (AMD EPYC, Intel Xeon)."]}